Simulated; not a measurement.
{"formula": "KC3O3", "space_group": "Fddd", "property": "Bader charges", "method": {"name": "r²SCAN, with Bader's analysis of the density", "program": "our DFT code", "known_error": "In our tests on over 100 crystals, our DFT code's and VASP's mean charges of an element differed by 0.01 e in the median, and by about 0.3 e at most, in perchlorates, where our DFT code's match a calculation with all the electrons."}, "notes": ["A Bader charge is not an oxidation state: in a salt it's usually smaller, and in an alloy it also counts how the atoms share the space.", "Our own script averages the atoms' charges, and gives any maximum of the density on a bond between two like atoms of a non-metal or metalloid to those atoms.", "The remaining notes are on the crystal's structure and ground state.", "The gap in r²SCAN is typically 20 to 30% too narrow, by our tests."], "structure": {"origin_choice": 2, "cell": {"a": 8.412, "b": 12.119, "c": 15.658}, "sites": [["K", "16f", 0.125, 0.2728, 0.125], ["C", "16g", 0.125, 0.125, 0.5305], ["C", "32h", 0.0267, 0.3699, 0.922], ["O", "16g", 0.125, 0.125, 0.4513], ["O", "32h", 0.0953, 0.3613, 0.2891]], "relaxed_in": "r²SCAN", "starting_structure": "a measured one from the Crystallography Open Database"}, "values": {"mean_charges_e": {"K": 0.89, "C": 0.9, "O": -1.2}, "mean_basin_volumes_Å3": {"K": 19.8, "C": 7.9, "O": 17.4}}, "ground_state": {"method": "r²SCAN", "program": "our DFT code", "energy_above_hull_meV_per_atom": 264, "magnetic_order": "none"}, "notes_on_the_results": {"notes": ["The basins leave out 4% of the cell, where the density is under 0.001 electrons per bohr³."]}, "run_times": {"this_property": ["Our DFT code, r²SCAN single point with Bader charges (28 atoms, 5×5×5 k-mesh): 13 s on 16 vCPUs (AMD EPYC)."]}}